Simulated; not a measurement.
{"material": "amorphous Al₀.₈Er₀.₂O₁.₅ on SiGe₃", "family": "amorphous insulators on silicon, germanium and other cubic channels", "design": {"channel": "SiGe3", "host": "Al", "guest": "Er", "share": 0.2, "nitrogen": 0}, "what": "one cell of amorphous Al₀.₈Er₀.₂O₁.₅", "formula": "Al37Er9O69", "method": "Quenched from the melt with the learned potential PET-MAD, which also gave the vibrations, and relaxed with its cell in r²SCAN (our DFT code). The gap with vibrations is from one snapshot, so its difference from the gap at rest is noisy. A gap is at Γ. It passes over one filled level for every 20 anions, and up to as many empty ones that are spread over fewer than ten atoms. Our DFT code is version 0.2.0, and VASP is version 6.6.1, in our patched build r10. PET-MAD gives forces in two ways, as the gradient of its energy and by a quicker direct prediction, which needn't agree with it. This cell was quenched with the gradient, and the glasses in the method's own check against measurements with the direct forces. The optical permittivity is from r²SCAN in VASP.", "check_against_measurements": {"summary": "This method failed its check, against internal photoemission from one group on 12 channels and photoemission from seven groups on silicon. Between channels, a change in the insulator's conduction edge over the channel's valence edge was 0.68 eV off (root mean square), where 0.5 was allowed and predicting no change gives 0.70. A change of insulator was 0.69 eV off for electrons, against 0.64, and 0.87 for holes, against 0.92. Without silica, both were about twice as far off as predicting no change. Against internal photoemission, the conduction edges of insulators other than silica lay 0.5 eV too low on silicon, on average, and 0.5 eV too high on germanium. Barriers for holes were 0.7 eV too high on average, and Al₂O₃'s and HfO₂'s on silicon 0.9 to 2.3 eV too high. Nine of the alloy channels weren't compared, SiGe among them. The channel's gap, which the barrier for electrons subtracts, is unchecked, as are the density, the permittivity and the bonds.", "properties": {}}, "known_limit": "Where our DFT code holds a lanthanide's 4f shell in the core, it uses pslibrary's PAW files with an added f projector. That projector was set by agreement with VASP, so a repeat in VASP isn't wholly independent.", "caveats": ["The learned potential treated Er as Y. DFT has Er with its 4f shell in the core, so the edges leave out any 4f levels.", "By our own rule, a cell is partly crystallised if its cations' strongest Bragg peak is over half a perfect crystal's. Glassy ones have 0.15 to 0.4 of it, and some lie between.", "The hybrid's gaps of these glasses can miss those of real films by about 2 eV either way. Silica's is 9.9 eV against a measured 8.9 (Afanas'ev and Stesmans, 2000)."], "quench_ps": 13.8, "partly_crystallised": false, "density_g_cm3": 4.327, "optical_permittivity_zz": 2.897, "gap_ev": {"r2scan": 4.325, "hse06": 5.384, "dielectric_dependent_pbe0": 7.042, "dielectric_dependent_pbe0_with_vibrations": 6.63}, "cations": {"Al": {"anions_around": 4.432, "median_bond_angstrom": 1.797}, "Er": {"anions_around": 6.889, "median_bond_angstrom": 2.291}}, "largest_force_left_ev_angstrom": 0.157, "structure_from_learned_potential": {"lattice_angstrom": [[11.227, 0.0, 0.0], [0.0, 11.227, 0.0], [0.0, 0.0, 11.227]], "sites_fractional": [["O", 0.4485, 0.9508, 0.9866], ["O", 0.9725, 0.4329, 0.1703], ["O", 0.8964, 0.5415, 0.3714], ["O", 0.4111, 0.7663, 0.1152], ["Al", 0.2107, 0.1519, 0.8923], ["Al", 0.9091, 0.4595, 0.0184], ["Al", 0.5313, 0.5812, 0.858], ["Al", 0.8755, 0.6021, 0.5155], ["O", 0.2485, 0.0794, 0.4256], ["Er", 0.7563, 0.4886, 0.2342], ["O", 0.9778, 0.9733, 0.8611], ["Al", 0.7513, 0.7427, 0.1169], ["Er", 0.5198, 0.6282, 0.5369], ["O", 0.0093, 0.6859, 0.5519], ["Al", 0.9593, 0.1578, 0.8984], ["Al", 0.4879, 0.6719, 0.2171], ["Al", 0.1178, 0.9028, 0.8286], ["O", 0.9037, 0.7457, 0.7712], ["O", 0.0014, 0.5397, 0.9136], ["Al", 0.8743, 0.2423, 0.376], ["O", 0.4206, 0.5322, 0.2084], ["Al", 0.8973, 0.9471, 0.2896], ["O", 0.3785, 0.1149, 0.1744], ["Al", 0.1181, 0.0312, 0.1351], ["O", 0.1413, 0.1477, 0.2438], ["O", 0.7622, 0.4135, 0.0484], ["Al", 0.8546, 0.317, 0.6541], ["Er", 0.3798, 0.4267, 0.029], ["O", 0.9787, 0.9657, 0.1453], ["O", 0.5531, 0.444, 0.9205], ["O", 0.6055, 0.4518, 0.5217], ["O", 0.0043, 0.3536, 0.6555], ["O", 0.0913, 0.1608, 0.7839], ["Al", 0.978, 0.8097, 0.6425], ["O", 0.0896, 0.924, 0.6727], ["O", 0.5838, 0.7159, 0.9232], ["O", 0.3754, 0.5859, 0.8879], ["O", 0.2202, 0.316, 0.5751], ["O", 0.9698, 0.3171, 0.9472], ["Al", 0.3869, 0.9458, 0.135], ["Al", 0.6811, 0.4664, 0.6577], ["Al", 0.6998, 0.1538, 0.764], ["O", 0.4126, 0.9776, 0.687], ["Er", 0.2092, 0.6282, 0.5256], ["O", 0.2288, 0.9261, 0.1763], ["O", 0.8243, 0.2417, 0.5222], ["O", 0.8303, 0.4893, 0.6196], ["O", 0.6299, 0.062, 0.1269], ["Al", 0.3738, 0.976, 0.8428], ["O", 0.7605, 0.7054, 0.5027], ["Al", 0.5313, 0.1707, 0.1789], ["Al", 0.4145, 0.8519, 0.391], ["Er", 0.103, 0.3002, 0.1044], ["O", 0.0156, 0.3236, 0.3912], ["O", 0.5079, 0.9525, 0.4696], ["O", 0.2239, 0.9836, 0.9013], ["O", 0.2681, 0.8001, 0.4017], ["O", 0.6786, 0.0024, 0.8369], ["Al", 0.0237, 0.47, 0.3178], ["Al", 0.0066, 0.6904, 0.8784], ["O", 0.1435, 0.747, 0.8243], ["Al", 0.695, 0.0642, 0.9857], ["O", 0.3298, 0.3099, 0.3438], ["Al", 0.9106, 0.9342, 0.0028], ["O", 0.9268, 0.1009, 0.3365], ["O", 0.3667, 0.8086, 0.8381], ["O", 0.4919, 0.7175, 0.3688], ["O", 0.1979, 0.5552, 0.713], ["Al", 0.549, 0.9779, 0.6192], ["O", 0.8541, 0.8023, 0.2256], ["O", 0.0487, 0.9194, 0.3601], ["O", 0.7543, 0.3158, 0.3125], ["Al", 0.7548, 0.8601, 0.5181], ["Al", 0.5957, 0.9969, 0.3368], ["O", 0.2278, 0.313, 0.9392], ["O", 0.64, 0.6568, 0.1808], ["Al", 0.3495, 0.3547, 0.4961], ["O", 0.2364, 0.4155, 0.159], ["O", 0.3634, 0.6912, 0.6307], ["O", 0.4763, 0.9231, 0.2616], ["O", 0.6333, 0.1084, 0.6271], ["Al", 0.9723, 0.7236, 0.1471], ["Al", 0.2917, 0.6761, 0.7777], ["Er", 0.7173, 0.8143, 0.8103], ["Al", 0.1617, 0.8289, 0.2917], ["Al", 0.0838, 0.071, 0.3956], ["Al", 0.6398, 0.3379, 0.9908], ["O", 0.8689, 0.162, 0.7482], ["O", 0.5647, 0.1504, 0.3328], ["O", 0.7058, 0.3213, 0.7134], ["Er", 0.6257, 0.2566, 0.4872], ["Al", 0.3025, 0.4669, 0.2953], ["O", 0.8593, 0.6192, 0.0957], ["O", 0.608, 0.5871, 0.7226], ["Al", 0.4498, 0.7881, 0.9664], ["O", 0.7664, 0.858, 0.0079], ["O", 0.8782, 0.9253, 0.5983], ["O", 0.7413, 0.943, 0.3786], ["O", 0.6608, 0.2056, 0.9134], ["O", 0.4401, 0.2474, 0.5577], ["Al", 0.9853, 0.0571, 0.6772], ["Er", 0.3017, 0.1281, 0.6228], ["O", 0.851, 0.0876, 0.9962], ["O", 0.1637, 0.5135, 0.3658], ["O", 0.9945, 0.7873, 0.003], ["Al", 0.2937, 0.163, 0.3003], ["O", 0.6417, 0.8532, 0.6318], ["O", 0.1001, 0.1269, 0.0127], ["Al", 0.074, 0.2885, 0.5356], ["Er", 0.1137, 0.4091, 0.8021], ["O", 0.0537, 0.1298, 0.545], ["O", 0.3475, 0.1402, 0.8185], ["O", 0.5323, 0.3064, 0.1044], ["O", 0.0962, 0.7055, 0.2297], ["O", 0.3664, 0.5058, 0.4593]]}, "structure_after_r2scan": {"lattice_angstrom": [[10.865, -0.533, 0.173], [-0.533, 11.419, -0.148], [0.173, -0.148, 11.189]], "sites_fractional": [["O", 0.4459, 0.9189, 0.0085], ["O", 0.0015, 0.479, 0.1295], ["O", 0.8964, 0.5604, 0.3402], ["O", 0.4017, 0.6844, 0.1027], ["Al", 0.2405, 0.1993, 0.9121], ["Al", 0.9403, 0.4499, 0.9827], ["Al", 0.5258, 0.5783, 0.8617], ["Al", 0.8608, 0.6154, 0.4848], ["O", 0.2315, 0.0858, 0.4302], ["Er", 0.7784, 0.4776, 0.1922], ["O", 0.967, 0.979, 0.8677], ["Al", 0.7505, 0.7378, 0.1191], ["Er", 0.5075, 0.6203, 0.5366], ["O", 0.0008, 0.693, 0.5347], ["Al", 0.9842, 0.1612, 0.8947], ["Al", 0.4889, 0.6445, 0.2234], ["Al", 0.1009, 0.8884, 0.8505], ["O", 0.8847, 0.7341, 0.7654], ["O", 0.0105, 0.5271, 0.8649], ["Al", 0.882, 0.2323, 0.3543], ["O", 0.4214, 0.5026, 0.2311], ["Al", 0.8808, 0.9315, 0.3204], ["O", 0.4093, 0.1331, 0.2087], ["Al", 0.1561, 0.022, 0.0955], ["O", 0.1477, 0.1284, 0.23], ["O", 0.7813, 0.4363, 0.0006], ["Al", 0.8475, 0.3555, 0.6061], ["Er", 0.3485, 0.4768, 0.0451], ["O", 0.0102, 0.9365, 0.1141], ["O", 0.5328, 0.4529, 0.9482], ["O", 0.5461, 0.4151, 0.5403], ["O", 0.9982, 0.3608, 0.6352], ["O", 0.1312, 0.1746, 0.7887], ["Al", 0.993, 0.8015, 0.6498], ["O", 0.0904, 0.9411, 0.6867], ["O", 0.5789, 0.7205, 0.9152], ["O", 0.3668, 0.5996, 0.8758], ["O", 0.2218, 0.3106, 0.5994], ["O", 0.9927, 0.3132, 0.9435], ["Al", 0.4279, 0.9841, 0.1499], ["Al", 0.6559, 0.4551, 0.6508], ["Al", 0.7128, 0.1526, 0.7709], ["O", 0.386, 0.9951, 0.7212], ["Er", 0.2005, 0.6293, 0.5179], ["O", 0.2553, 0.9359, 0.1843], ["O", 0.8046, 0.2669, 0.4845], ["O", 0.8029, 0.4974, 0.5811], ["O", 0.6059, 0.0698, 0.1194], ["Al", 0.3615, 0.975, 0.8841], ["O", 0.7319, 0.6973, 0.5003], ["Al", 0.568, 0.1915, 0.2063], ["Al", 0.4102, 0.8369, 0.3954], ["Er", 0.0527, 0.2851, 0.1476], ["O", 0.0462, 0.2646, 0.3854], ["O", 0.4913, 0.9486, 0.4876], ["O", 0.2046, 0.9641, 0.9451], ["O", 0.253, 0.8003, 0.4031], ["O", 0.6824, 0.0115, 0.8546], ["Al", 0.0412, 0.5714, 0.2573], ["Al", 0.9984, 0.6723, 0.8457], ["O", 0.1208, 0.7479, 0.754], ["Al", 0.6931, 0.0934, 0.9905], ["O", 0.3342, 0.3076, 0.368], ["Al", 0.8979, 0.965, 0.0124], ["O", 0.9076, 0.0848, 0.3238], ["O", 0.3405, 0.8091, 0.8496], ["O", 0.4819, 0.7078, 0.371], ["O", 0.2067, 0.5546, 0.6939], ["Al", 0.5208, 0.9647, 0.6443], ["O", 0.8461, 0.8139, 0.2259], ["O", 0.038, 0.9236, 0.3636], ["O", 0.8587, 0.3089, 0.23], ["Al", 0.7362, 0.8454, 0.5424], ["Al", 0.5991, 0.9909, 0.3656], ["O", 0.2612, 0.3533, 0.9153], ["O", 0.6436, 0.6349, 0.1822], ["Al", 0.3685, 0.3512, 0.5209], ["O", 0.2243, 0.3805, 0.1736], ["O", 0.3664, 0.7151, 0.6131], ["O", 0.4906, 0.9131, 0.2702], ["O", 0.631, 0.0915, 0.6455], ["Al", 0.9823, 0.7702, 0.1123], ["Al", 0.2885, 0.6849, 0.7588], ["Er", 0.7226, 0.8303, 0.8233], ["Al", 0.1613, 0.8494, 0.2935], ["Al", 0.0705, 0.0849, 0.3829], ["Al", 0.6384, 0.3545, 0.9897], ["O", 0.8795, 0.1473, 0.7569], ["O", 0.6141, 0.1441, 0.3485], ["O", 0.7092, 0.319, 0.6957], ["Er", 0.6016, 0.2257, 0.5258], ["Al", 0.2899, 0.445, 0.3128], ["O", 0.8691, 0.6475, 0.0807], ["O", 0.5901, 0.5695, 0.7192], ["Al", 0.4273, 0.7628, 0.9691], ["O", 0.7741, 0.8549, 0.0142], ["O", 0.8716, 0.9056, 0.6173], ["O", 0.7335, 0.9282, 0.409], ["O", 0.6657, 0.2227, 0.9118], ["O", 0.4154, 0.2134, 0.5725], ["Al", 0.9651, 0.0377, 0.6786], ["Er", 0.2537, 0.1026, 0.6273], ["O", 0.856, 0.1089, 0.016], ["O", 0.1589, 0.5322, 0.3467], ["O", 0.0378, 0.7747, 0.9598], ["Al", 0.2892, 0.1689, 0.3064], ["O", 0.6174, 0.8478, 0.6535], ["O", 0.112, 0.15, 0.0142], ["Al", 0.0784, 0.273, 0.5378], ["Er", 0.138, 0.3984, 0.7772], ["O", 0.0353, 0.118, 0.5537], ["O", 0.3723, 0.1303, 0.9204], ["O", 0.6117, 0.3275, 0.1457], ["O", 0.0843, 0.7229, 0.2179], ["O", 0.3452, 0.5014, 0.476]]}, "run_times": ["r²SCAN and HSE06 on the channel's crystal in our DFT code (8 atoms): 227 s on 16 vCPUs (AMD EPYC).", "melt and quench of the insulator on the channel with PET-MAD, 10 runs (244 atoms): 983 to 1,603 s each on 16 vCPUs (AMD EPYC, Intel Xeon).", "r²SCAN relaxation of the stack in our DFT code, 10 runs (244 atoms): 220 to 540 s each on 16 vCPUs (AMD EPYC, Intel Xeon).", "melt, quench and vibrations of the glass with PET-MAD, on its energy's gradient, 6 runs (115 atoms): 2,101 to 4,535 s each on 4 vCPUs (AMD EPYC, Intel Xeon).", "r²SCAN relaxation of the glass in our DFT code, 6 runs (115 atoms): 203 to 601 s each on 16 vCPUs (AMD EPYC, Intel Xeon).", "levels of the glass in our DFT code, once with HSE06 and twice with dielectric-dependent PBE0, 6 runs (115 atoms): 159 to 315 s each on 16 vCPUs (AMD EPYC, Intel Xeon)."]}